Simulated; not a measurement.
{"formula": "PoI", "space_group": "C2/m", "property": "electric field gradients and quadrupole couplings", "method": {"name": "r²SCAN+rVV10", "program": "dft", "known_error": "In our tests on 74 crystals, 83 quadrupole couplings of various elements lay typically 10% from the measured ones, and within 25% four times in five, though small ones can be far off."}, "notes": ["The gradients are for atoms at rest. Vzz is the tensor's principal value of largest size. A coupling is the size of eQVzz/h, for the isotope's tabulated quadrupole moment Q (Stone, IAEA, INDC(NDS)-0833, 2021). A site's number counts its element's sites in the structure's order.", "Spin–orbit coupling is left out, which can move the gradients at and beside Po and I. In our tests it moved some heavy elements' by next to nothing, and Bi's in Bi₂Se₃ by over half.", "We haven't compared a gradient at Po1 and Po2 with measurement, so the known error doesn't cover it.", "The remaining notes are on the crystal's structure and ground state.", "Nearly all the compounds of Po from which the hull is built are copies of like elements' compounds, so a missing competing phase is likelier than usual.", "The ground state's two gaps alone don't show whether spin–orbit coupling has inverted the bands.", "Without spin–orbit coupling, the gap in r²SCAN+rVV10 of a compound of Pb, Bi or Po can be far wider than the real one, as it is in PbTe and Bi₂Te₃.", "With spin–orbit coupling a gap in r²SCAN+rVV10 is usually too narrow, unless the bands are inverted, so it needn't be nearer the real one than the gap without."], "structure": {"cell": {"a": 15.79, "b": 4.347, "c": 12.685, "beta": 131.05}, "sites": [["Po", "4i", 0.1095, 0, 0.3125], ["Po", "4i", 0.2366, 0, 0.6543], ["I", "4i", 0.3374, 0, 0.9438], ["I", "4i", 0.4616, 0, 0.3132]], "relaxed_in": "r²SCAN+rVV10", "starting_structure": "a guess, made by putting other elements into another crystal's structure, with its cell estimated from like compounds, by learned potentials and a fit to DFT's volumes"}, "values": {"sites": {"Po1": {"Vzz_1e21_V_per_m2": -191, "asymmetry": 0.05}, "Po2": {"Vzz_1e21_V_per_m2": 90.6, "asymmetry": 0.11}, "I1": {"Vzz_1e21_V_per_m2": 86.2, "asymmetry": 0.0, "Vzz_axis": "towards a neighbouring Po", "isotope": "127I", "quadrupole_coupling_size_MHz": 1433, "highest_NQR_line_MHz": 430}, "I2": {"Vzz_1e21_V_per_m2": -37.4, "asymmetry": 0.28, "Vzz_axis": "at 89° to its shortest bond (to Po)", "isotope": "127I", "quadrupole_coupling_size_MHz": 621, "highest_NQR_line_MHz": 184}}}, "ground_state": {"method": "r²SCAN+rVV10", "program": "dft", "energy_above_hull_meV_per_atom": 12, "magnetic_order": "none"}, "notes_on_the_results": {"notes": ["By Löwdin's projections, I1's p orbital along the axis of Vzz holds 1.34 electrons, and the two across it 1.95 each on average; I2's p orbital along the axis of Vzz holds 1.92 electrons, and the two across it 1.69 each on average. These counts move charge from anions to cations, so they compare only between sites with like neighbours, and to about 0.03 electron. In our tests such counts followed large changes of a gradient, but not always those of about 10%."]}, "run_times": {"this_property": ["r²SCAN+rVV10 single point with electric field gradients (8 atoms, 120 k-points): 42 s on 4 vCPUs (Intel Xeon).", "r²SCAN+rVV10 single point (8 atoms, 120 k-points): 60 s on 4 vCPUs (Intel Xeon).", "Together these used 6.8 vCPU-minutes."]}}